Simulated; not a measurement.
{"formula": "YNi2Si", "space_group": "Pnma", "property": "dilute substitutional solute", "of": {"solute": "Sb"}, "method": {"name": "r²SCAN supercell, relaxed in a fixed cell and corrected for its strain", "program": "dft", "known_error": "In pure non-magnetic metals, plain r²SCAN missed 22 measured heats of solution by 0.13 eV on average and up to 0.5, 32 changes of volume by 0.6 Å³ and up to 3.8, with transition metals' the worst, and 18 bindings with a vacancy by 0.07 eV and up to 0.2, and all three heats at saturation were 0.3 to 0.7 eV too high; no compound was checked."}, "notes": ["One atom of Sb took the place of one of Si or Ni or Y in a supercell of 64 atoms that repeats every 10.8 Å, and the atoms were relaxed in the fixed cell. Each of three unlike sites was calculated."], "caution": "Some of these results are doubtful; see the notes after them.", "values": {"replaces": "Si", "heat_of_solution_from_its_element_eV": -0.8, "chemical_potential_of_the_replaced_atom_for_that_heat_from_its_element_eV": -1.57, "heat_of_solution_at_saturation_eV": 1.4, "change_of_volume_Å3_per_solute_atom": 10.9}, "structure": {"cell": {"a": 7.042, "b": 6.312, "c": 5.413}, "sites": [["Y", "4c", 0.0319, 0.25, 0.1514], ["Ni", "8d", 0.1687, 0.058, 0.5894], ["Si", "4c", 0.3747, 0.25, 0.8484]], "relaxed_in": "r²SCAN", "starting_structure": "a calculated one from the Materials Cloud three-dimensional crystals database, as copied in the data set Massive Atomic Diversity"}, "ground_state": {"method": "r²SCAN", "program": "dft", "energy_above_hull_meV_per_atom": 1, "magnetic_order": "none"}, "notes_on_the_results": {"notes": ["Its heat of solution on Si is −0.80 eV, counted from rhombohedral Sb (space group R-3m), so dissolving it gives off heat. That is for the growth of the host that favours the solute most, with a chemical potential, counted from the element at 0 K, of −1.57 eV for Si, in equilibrium with solid YNi₄Si from the Materials Project, solid Y₃Ni₆Si₂ from the Materials Project and solid YNiSi (structure by analogy). The heat would be 1.21 eV on Ni and 1.35 eV on Y, in the growth that favours each. So those differences needn't be site preferences. The Sb prefers the site of Si to that of Ni by 2.01 eV where the host is grown poorest in Si or Ni, and the site of Si to that of Ni by 1.95 eV where it is poorest in Y. At saturation the heat on Si is 1.40 eV, with chemical potentials, counted from the elements at 0 K, of −2.19 eV for Sb and −1.57 eV for Si, in equilibrium with solid YNi₄Si from the Materials Project, solid YNiSi (structure by analogy) and solid YSb from the Materials Project. That heat depends on how stable solid YNiSi really is, for which only a predicted structure was used. The higher the heat at saturation, the less dissolves.", "With the Sb on Si, relaxing moves the nearest atoms: 6 Ni by 0.07 to 0.25 Å outwards. The Sb ends 0.11 Å off the site, and as nearest neighbours has 6 Ni at 2.48 to 2.60 Å. By the cell's stress and the host's bulk modulus, each atom of Sb would swell the crystal by 10.9 Å³, or 73% of a mean atom's volume. For the fixed cell's strain, 0.04 eV has been taken off its energy there. For a large misfit, larger cells changed the heats by up to 0.2 eV in our three tests, and may change them by more. The solute is set against the supercell relaxed without it, which lies 0.06 eV under the undistorted crystal. This state has no moments, and no run started with one on the solute.", "On Ni the Sb would change the volume by +14.6 Å³, and has 3 Ni at 2.50 to 2.71 Å, 3 Si at 2.67 to 2.87 Å and 2 Y at 2.97 Å. On Y it would change the volume by −4.1 Å³, and has 8 Ni at 2.62 to 3.18 Å and 3 Si at 2.93 to 2.98 Å.", "No site between the atoms was calculated. Each cell was relaxed again after the Sb had been pushed 0.3 Å off its place, so that no symmetry could hold it. That lowered the cell's energy by 0.05 eV for the lone Sb on Si, and the results above are for that form. A lower form may still have been missed. Zero-point motion and the entropy of vibrations are left out.", "The remaining notes are on the crystal's structure and ground state.", "Learned potentials relaxed some other structures of this formula and put them higher, and DFT didn't calculate them, so one may still be lower."]}, "run_times": {"this_property": ["Choice of a supercell: 2 s on 16 vCPUs (AMD EPYC).", "r²SCAN single point, 13 runs: from 11 s (16 atoms, 576 k-points) to 4.8 min (64 atoms, 144 k-points) on 16 vCPUs (AMD EPYC), summing to 36 min.", "r²SCAN relaxation in a fixed cell, 10 runs (64 atoms, 3×3×3 k-mesh): from 59 s (4 steps) to 2.6 min (7 steps) on 16 vCPUs (AMD EPYC), summing to 16 min.", "Together these used 14 vCPU-hours.", "Its runs, timed or not, include those on the perfect crystal, but not any shared ones behind its elements' energies and its competing phases."]}}